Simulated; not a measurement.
{"formula": "CsVOF4", "space_group": "Pnma", "property": "infrared spectrum", "method": {"name": "r²SCAN, from the harmonic vibrations at Γ and the Born charges", "program": "dft", "known_error": "In our tests of r²SCAN on 200 measured infrared and Raman lines of 41 crystals, half of the frequencies were within 1.6% and nine in ten within 7%, soft ones worst, but no intensity was compared with a measurement."}, "notes": ["By symmetry, the optical modes are 13Ag + 8B1g + 13B2g + 8B3g, seen in Raman spectra alone; 12B1u + 7B2u + 12B3u, seen in infrared spectra alone; and 8Au, seen in neither.", "Only a few kinds of bond are examined in naming a mode's motion, so it may also stretch others.", "The lines are at their harmonic, transverse frequencies, and a negative one is imaginary. Stability away from Γ wasn't calculated. Intensities are areas, averaged over directions and for a mole of the formula as it's written. A relative one has the largest as 100, and is null where symmetry forbids the line. Brackets give the direction of the field that is absorbed. Only the main shares of the kinetic energy are given.", "The remaining notes are on the crystal's structure and ground state.", "In a chromate or an alkali metal's vanadate, the gap in r²SCAN can be too wide, as four were by 15 to 23% in our tests."], "caution": "Some of these results are doubtful; see the notes after them.", "structure": {"cell": {"a": 5.556, "b": 6.275, "c": 13.956}, "sites": [["Cs", "4c", 0.0087, 0.25, 0.1288], ["V", "4c", 0.5256, 0.25, 0.8564], ["O", "4c", 0.2597, 0.25, 0.5798], ["F", "4c", 0.1565, 0.25, 0.7646], ["F", "4c", 0.2934, 0.25, 0.9455], ["F", "8d", 0.0219, 0.0318, 0.3372]], "relaxed_in": "r²SCAN", "starting_structure": "a measured one from the Crystallography Open Database"}, "values": {"infrared_active_lines": 31, "strongest_line_cm-1": 625, "its_intensity_km_per_mol": 678, "total_intensity_km_per_mol": 2137, "highest_polar_longitudinal_frequency_cm-1": 1086, "lines": [{"frequency_cm-1": -26, "symmetry": "B1g", "relative_intensity": null, "raman_active": true, "kinetic_energy": "F 95%"}, {"frequency_cm-1": -24, "symmetry": "B2u (∥ b)", "relative_intensity": 0, "raman_active": false, "kinetic_energy": "F 93%"}, {"frequency_cm-1": -9, "symmetry": "B3g", "relative_intensity": null, "raman_active": true, "kinetic_energy": "F 63%, Cs 35%"}, {"frequency_cm-1": -7, "symmetry": "Au", "relative_intensity": null, "raman_active": false, "kinetic_energy": "F 58%, Cs 40%"}, {"frequency_cm-1": 21, "symmetry": "B1g", "relative_intensity": null, "raman_active": true, "kinetic_energy": "Cs 47%, F 27%, V 19%"}, {"frequency_cm-1": 31, "symmetry": "Au", "relative_intensity": null, "raman_active": false, "kinetic_energy": "Cs 39%, F 35%"}, {"frequency_cm-1": 31, "symmetry": "Ag", "relative_intensity": null, "raman_active": true, "kinetic_energy": "Cs 51%, F 26%, V 16%"}, {"frequency_cm-1": 40, "symmetry": "B3g", "relative_intensity": null, "raman_active": true, "kinetic_energy": "Cs 41%, F 33%"}, {"frequency_cm-1": 48, "symmetry": "B1u (∥ c)", "relative_intensity": 0, "raman_active": false, "kinetic_energy": "Cs 77%"}, {"frequency_cm-1": 50, "symmetry": "B2u (∥ b)", "relative_intensity": 6, "raman_active": false, "kinetic_energy": "Cs 48%, F 38%"}, {"frequency_cm-1": 51, "symmetry": "B1g", "relative_intensity": null, "raman_active": true, "kinetic_energy": "Cs 50%, F 37%"}, {"frequency_cm-1": 52, "symmetry": "B2g", "relative_intensity": null, "raman_active": true, "kinetic_energy": "Cs 71%, F 15%"}, {"frequency_cm-1": 56, "symmetry": "B2g", "relative_intensity": null, "raman_active": true, "kinetic_energy": "Cs 59%, V 19%, F 17%"}, {"frequency_cm-1": 59, "symmetry": "Ag", "relative_intensity": null, "raman_active": true, "kinetic_energy": "Cs 71%"}, {"frequency_cm-1": 62, "symmetry": "B3u (∥ a)", "relative_intensity": 0, "raman_active": false, "kinetic_energy": "Cs 68%, F 15%"}, {"frequency_cm-1": 63, "symmetry": "B2g", "relative_intensity": null, "raman_active": true, "kinetic_energy": "Cs 53%, F 25%, V 16%"}, {"frequency_cm-1": 67, "symmetry": "B3g", "relative_intensity": null, "raman_active": true, "kinetic_energy": "F 49%, Cs 23%, O 21%"}, {"frequency_cm-1": 67, "symmetry": "Au", "relative_intensity": null, "raman_active": false, "kinetic_energy": "F 52%, Cs 21%, O 20%"}, {"frequency_cm-1": 70, "symmetry": "Ag", "relative_intensity": null, "raman_active": true, "kinetic_energy": "Cs 44%, F 26%, V 15%"}, {"frequency_cm-1": 71, "symmetry": "B1u (∥ c)", "relative_intensity": 3, "raman_active": false, "kinetic_energy": "Cs 48%, F 28%, V 19%"}, {"frequency_cm-1": 79, "symmetry": "B3u (∥ a)", "relative_intensity": 1, "raman_active": false, "kinetic_energy": "Cs 54%, F 24%"}, {"frequency_cm-1": 79, "symmetry": "Ag", "relative_intensity": null, "raman_active": true, "kinetic_energy": "F 46%, Cs 30%, O 15%"}, {"frequency_cm-1": 83, "symmetry": "B3u (∥ a)", "relative_intensity": 2, "raman_active": false, "kinetic_energy": "F 48%, Cs 26%"}, {"frequency_cm-1": 89, "symmetry": "B2g", "relative_intensity": null, "raman_active": true, "kinetic_energy": "F 35%, O 26%, V 23%"}, {"frequency_cm-1": 91, "symmetry": "B1u (∥ c)", "relative_intensity": 0, "raman_active": false, "kinetic_energy": "F 33%, O 24%, Cs 23%"}, {"frequency_cm-1": 103, "symmetry": "B1g", "relative_intensity": null, "raman_active": true, "kinetic_energy": "F 64%, O 30%"}, {"frequency_cm-1": 105, "symmetry": "B2u (∥ b)", "relative_intensity": 0, "raman_active": false, "kinetic_energy": "F 66%, O 29%"}, {"frequency_cm-1": 118, "symmetry": "Ag", "relative_intensity": null, "raman_active": true, "kinetic_energy": "F 71%, V 22%"}, {"frequency_cm-1": 120, "symmetry": "B3u (∥ a)", "relative_intensity": 3, "raman_active": false, "kinetic_energy": "F 70%, V 23%"}, {"frequency_cm-1": 149, "symmetry": "B3g", "relative_intensity": null, "raman_active": true, "kinetic_energy": "F 85%"}, {"frequency_cm-1": 149, "symmetry": "B1u (∥ c)", "relative_intensity": 2, "raman_active": false, "kinetic_energy": "F 67%, O 19%"}, {"frequency_cm-1": 149, "symmetry": "Au", "relative_intensity": null, "raman_active": false, "kinetic_energy": "F 85%"}, {"frequency_cm-1": 152, "symmetry": "B2g", "relative_intensity": null, "raman_active": true, "kinetic_energy": "F 72%, O 16%"}, {"frequency_cm-1": 179, "symmetry": "B2g", "relative_intensity": null, "raman_active": true, "kinetic_energy": "F 96%"}, {"frequency_cm-1": 179, "symmetry": "B1u (∥ c)", "relative_intensity": 0, "raman_active": false, "kinetic_energy": "F 99%"}, {"frequency_cm-1": 182, "symmetry": "Ag", "relative_intensity": null, "raman_active": true, "kinetic_energy": "F 97%"}, {"frequency_cm-1": 186, "symmetry": "B3u (∥ a)", "relative_intensity": 0, "raman_active": false, "kinetic_energy": "F 96%"}, {"frequency_cm-1": 227, "symmetry": "B3g", "relative_intensity": null, "raman_active": true, "kinetic_energy": "F 77%"}, {"frequency_cm-1": 227, "symmetry": "Au", "relative_intensity": null, "raman_active": false, "kinetic_energy": "F 77%"}, {"frequency_cm-1": 259, "symmetry": "Ag", "relative_intensity": null, "raman_active": true, "kinetic_energy": "F 71%"}, {"frequency_cm-1": 259, "symmetry": "B3u (∥ a)", "relative_intensity": 7, "raman_active": false, "kinetic_energy": "F 70%, V 18%"}, {"frequency_cm-1": 263, "symmetry": "B3u (∥ a)", "relative_intensity": 3, "raman_active": false, "kinetic_energy": "F 65%, V 19%, O 16%"}, {"frequency_cm-1": 264, "symmetry": "Ag", "relative_intensity": null, "raman_active": true, "kinetic_energy": "F 63%, V 22%, O 15%"}, {"frequency_cm-1": 265, "symmetry": "B2u (∥ b)", "relative_intensity": 2, "raman_active": false, "kinetic_energy": "F 88%"}, {"frequency_cm-1": 266, "symmetry": "B1g", "relative_intensity": null, "raman_active": true, "kinetic_energy": "F 87%"}, {"frequency_cm-1": 270, "symmetry": "B2g", "relative_intensity": null, "raman_active": true, "kinetic_energy": "F 84%"}, {"frequency_cm-1": 271, "symmetry": "B1u (∥ c)", "relative_intensity": 0, "raman_active": false, "kinetic_energy": "F 84%"}, {"frequency_cm-1": 319, "symmetry": "B1u (∥ c)", "relative_intensity": 6, "raman_active": false, "kinetic_energy": "F 67%, V 25%"}, {"frequency_cm-1": 323, "symmetry": "Au", "relative_intensity": null, "raman_active": false, "kinetic_energy": "F 82%"}, {"frequency_cm-1": 327, "symmetry": "B2u (∥ b)", "relative_intensity": 0, "raman_active": false, "kinetic_energy": "F 76%, O 22%"}, {"frequency_cm-1": 327, "symmetry": "B3g", "relative_intensity": null, "raman_active": true, "kinetic_energy": "F 89%"}, {"frequency_cm-1": 328, "symmetry": "B2g", "relative_intensity": null, "raman_active": true, "kinetic_energy": "F 68%, V 19%"}, {"frequency_cm-1": 330, "symmetry": "B1g", "relative_intensity": null, "raman_active": true, "kinetic_energy": "F 84%, O 16%"}, {"frequency_cm-1": 348, "symmetry": "Au", "relative_intensity": null, "raman_active": false, "kinetic_energy": "F 54%, O 35%"}, {"frequency_cm-1": 348, "symmetry": "B1u (∥ c)", "relative_intensity": 2, "raman_active": false, "kinetic_energy": "O 52%, F 35%", "motion": "turns VO groups"}, {"frequency_cm-1": 349, "symmetry": "B2u (∥ b)", "relative_intensity": 2, "raman_active": false, "kinetic_energy": "F 58%, O 28%"}, {"frequency_cm-1": 349, "symmetry": "B3g", "relative_intensity": null, "raman_active": true, "kinetic_energy": "F 49%, O 39%"}, {"frequency_cm-1": 350, "symmetry": "B3u (∥ a)", "relative_intensity": 0, "raman_active": false, "kinetic_energy": "O 47%, F 37%, V 16%", "motion": "turns VO groups"}, {"frequency_cm-1": 350, "symmetry": "B1g", "relative_intensity": null, "raman_active": true, "kinetic_energy": "F 52%, O 33%, V 15%"}, {"frequency_cm-1": 351, "symmetry": "Ag", "relative_intensity": null, "raman_active": true, "kinetic_energy": "O 45%, F 38%, V 17%", "motion": "turns VO groups"}, {"frequency_cm-1": 354, "symmetry": "B2g", "relative_intensity": null, "raman_active": true, "kinetic_energy": "O 47%, F 38%", "motion": "turns VO groups"}, {"frequency_cm-1": 504, "symmetry": "Ag", "relative_intensity": null, "raman_active": true, "kinetic_energy": "F 97%", "motion": "stretches V–F"}, {"frequency_cm-1": 508, "symmetry": "B3u (∥ a)", "relative_intensity": 2, "raman_active": false, "kinetic_energy": "F 95%", "motion": "stretches V–F"}, {"frequency_cm-1": 510, "symmetry": "B2g", "relative_intensity": null, "raman_active": true, "kinetic_energy": "F 100%", "motion": "stretches V–F"}, {"frequency_cm-1": 511, "symmetry": "B1u (∥ c)", "relative_intensity": 2, "raman_active": false, "kinetic_energy": "F 98%", "motion": "stretches V–F"}, {"frequency_cm-1": 615, "symmetry": "Au", "relative_intensity": null, "raman_active": false, "kinetic_energy": "F 56%, V 44%", "motion": "stretches V–F"}, {"frequency_cm-1": 616, "symmetry": "Ag", "relative_intensity": null, "raman_active": true, "kinetic_energy": "F 76%, V 21%", "motion": "stretches V–F"}, {"frequency_cm-1": 617, "symmetry": "B3g", "relative_intensity": null, "raman_active": true, "kinetic_energy": "F 55%, V 44%", "motion": "stretches V–F"}, {"frequency_cm-1": 623, "symmetry": "B3u (∥ a)", "relative_intensity": 0, "raman_active": false, "kinetic_energy": "F 86%", "motion": "stretches V–F"}, {"frequency_cm-1": 625, "symmetry": "B2u (∥ b)", "relative_intensity": 100, "raman_active": false, "kinetic_energy": "F 55%, V 45%", "motion": "stretches V–F"}, {"frequency_cm-1": 627, "symmetry": "B1g", "relative_intensity": null, "raman_active": true, "kinetic_energy": "F 54%, V 46%", "motion": "stretches V–F"}, {"frequency_cm-1": 631, "symmetry": "B1u (∥ c)", "relative_intensity": 59, "raman_active": false, "kinetic_energy": "F 69%, V 31%", "motion": "stretches V–F"}, {"frequency_cm-1": 641, "symmetry": "B2g", "relative_intensity": null, "raman_active": true, "kinetic_energy": "F 90%", "motion": "stretches V–F"}, {"frequency_cm-1": 643, "symmetry": "Ag", "relative_intensity": null, "raman_active": true, "kinetic_energy": "F 73%, V 27%", "motion": "stretches V–F"}, {"frequency_cm-1": 645, "symmetry": "B1u (∥ c)", "relative_intensity": 6, "raman_active": false, "kinetic_energy": "F 83%, V 16%", "motion": "stretches V–F"}, {"frequency_cm-1": 657, "symmetry": "B3u (∥ a)", "relative_intensity": 48, "raman_active": false, "kinetic_energy": "F 66%, V 34%", "motion": "stretches V–F"}, {"frequency_cm-1": 674, "symmetry": "B2g", "relative_intensity": null, "raman_active": true, "kinetic_energy": "F 59%, V 41%", "motion": "stretches V–F"}, {"frequency_cm-1": 1051, "symmetry": "B1u (∥ c)", "relative_intensity": 20, "raman_active": false, "kinetic_energy": "O 75%, V 25%", "motion": "stretches V–O"}, {"frequency_cm-1": 1057, "symmetry": "B2g", "relative_intensity": null, "raman_active": true, "kinetic_energy": "O 74%, V 25%", "motion": "stretches V–O"}, {"frequency_cm-1": 1058, "symmetry": "Ag", "relative_intensity": null, "raman_active": true, "kinetic_energy": "O 74%, V 25%", "motion": "stretches V–O"}, {"frequency_cm-1": 1064, "symmetry": "B3u (∥ a)", "relative_intensity": 36, "raman_active": false, "kinetic_energy": "O 74%, V 26%", "motion": "stretches V–O"}]}, "ground_state": {"method": "r²SCAN", "program": "dft", "energy_above_hull_meV_per_atom": 0, "magnetic_order": "none"}, "notes_on_the_results": {"notes": ["The Born charges, as means over directions and each element's atoms, are 1.41 for Cs, 3.85 for V, −0.99 for O and −1.07 for F. A line's dipole needn't follow from the mean Born charges, since their principal values run from −1.95 to −0.50 for O and from −2.08 to −0.52 for F.", "The lowest vibration at Γ, at 26i cm⁻¹, is too near zero to tell whether the crystal would distort.", "The remaining notes are on the crystal's structure and ground state.", "The crystal's relaxation moved far from the starting structure."]}, "run_times": {"this_property": ["r²SCAN DFPT Γ-point phonons, permittivity and Born charges with their ground state (28 atoms, 24 k-points, further k-points of its own for the field's response): 93 s on 16 vCPUs (Intel Xeon)."]}}